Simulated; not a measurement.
{"property": "core-level binding energies and their shifts (XPS)", "surface": "dried amorphous SiO₂, with strained, exposed Si and 1.4 free OH per nm²", "species": "SiH(NMe2)3 (tris(dimethylamino)silane), adsorbed whole. 1 of its N is bonded to 1 Si of the surface.", "structure_from": "r²SCAN+rVV10 in our DFT code relaxed it, after a search with a learned potential. It's the lowest structure found in which the adsorbate stays whole, but the search also met a lower product of a reaction.", "series": ["Core levels after adsorption of the dimethylaminosilanes on dried amorphous SiO₂, with strained, exposed Si and 1.4 free OH per nm², changing the number of amino groups", "Core levels after adsorption of SiH(NMe2)3 on amorphous SiO₂, changing how the surface is ended"], "slab": "The slab was cut from a glass that the learned potential PET-MAD-S 1.6 quenched from the melt, and that r²SCAN+rVV10 relaxed to zero stress. Its lower part is held, and the cut bonds there are capped with H or OH. That potential chose which silanols to condense, and annealed the top, and r²SCAN+rVV10 then chose among several forms. Here its cell has 58 O, 30 Si, 27 H, 6 C and 3 N in all, on 1.45 nm², which makes 0.69 of the added species per nm². This is one patch of 1.5 nm² of one glass, whose sites differ from each other and from other patches'. It has strained small rings, and hollows about 5 Å deep. Its two silanols are a vicinal pair, with no hydrogen bond. One top Si is strongly flattened, and may be unusually reactive. The clean face is metastable, as a rearranged form of a slab of 95 atoms lies about 2.4 eV lower in r²SCAN+rVV10.", "definition": "A binding energy is the energy that takes one electron out of that atom's core shell, with the other electrons relaxed and the nuclei held, as in the main line of an X-ray photoelectron spectrum (XPS). It counts from the clean face's vacuum level, with the substrate's own lines held where they are on the clean face, as spectra are aligned in practice. A measured spectrum counts from the sample's Fermi level, and so lies several eV lower, so it's the distances between the lines here, the substrate's included, that compare with one. A shift is this line less the other, so that a positive one is a higher binding energy. Its initial-state part is the change in the depth of the shell's Kohn–Sham level without a hole, and its final-state part is the rest, which is negative where the hole is better screened. Satellites, multiplets and vibrations are left out.", "method": "Plane-wave PAW DFT in VASP 6.6.1, in r²SCAN, HSE06 and PBEsol, all on that one structure, with a cutoff of 450 eV, real-space projectors, Gaussian smearing of 0.05 eV, the Γ point, and the Coulomb kernel cut off across the vacuum. The PAW files are O, Si_GW, H, C and N_GW. Each energy is the difference of two self-consistent total energies, with and without the hole (ΔSCF). The hole is spherical and has no spin, and the rest of the core is frozen. The runs have no spin. The electron leaves the slab. Our own classical correction turns the thin slab, with a hole in every cell, into a thick solid with one hole. It treats the hole as a charge in a layered dielectric (after Komsa and Pasquarello, Phys. Rev. Lett. 110, 095505, 2013), whose permittivity is the slab's own answer to a field in r²SCAN. With a hole the bands' fillings are held, with few or no empty bands, so VASP's warnings of too few bands and of their order are expected. The energy is minimised until a step gains under 3 meV, or for at most 16 steps (twice, if those still gain over 30), in PBEsol from the ground state's orbitals, and then in each other functional from the last one's. That aims at the state which grows out of the ground state, though where the hole pulls an empty level down, electrons can drift into it. Charges are Bader's, from critic2, and count the hole's own. They're only a rough guide to a shift, since a hole makes its atom's basin swell, and the border between two atoms of one element moves easily. So a species' gain of Bader electrons overstates what the hole draws from the slab, most of all where its atom is bonded to the surface. A bond here is a distance within about 0.4 Å of the sum of two covalent radii.", "scale": "The calculation gives only differences, so each functional is made to match one measured line of each element, which no shift depends on: Si 2p3/2 at 107.1 eV in SiH4 gas (our estimate from the 107.3 eV that Ozaki et al., 2016 give for Si 2p, which we take for the doublet's centre); N 1s at 405.52 eV in NH3 gas (as given by Jana and Herbert, 2023); C 1s at 290.84 eV in CH4 gas (as given by Wang and Chong, 2025); O 1s at 539.9 eV in H2O gas (as given by Ozaki et al., 2016).", "known_errors": "Our lab check was on OH, water and small molecules on oxides, half of them on TiO₂. r²SCAN missed 14 measured shifts between two lines of one element in one sample by 0.30 eV on average, or 11% of their mean size (HSE06 by 0.31 eV and PBEsol by 0.29 eV), and by 1.1 at most, and had the right sign in 14 of the 14 of 0.2 eV or more. It missed 4 distances between lines of unlike elements by 0.34 eV on average, or 0.16% (HSE06 by 0.26 eV and PBEsol by 0.53 eV), and by 0.5 at most. That met our own marks. It had no case like this one, with such a species on this sort of substrate, so these values' errors may be larger. On the molecules by which we chose the PAW files, r²SCAN's shifts differed on average from those of all-electron PySCF, whose whole core relaxes, by 0.18 eV for Si (7%; 6 molecules; 0.11 eV in the final-state part alone), 0.04 eV for N (1%; 8 molecules; 0.02 eV in the final-state part alone), 0.05 eV for C (1%; 10 molecules; 0.03 eV in the final-state part alone) and 0.03 eV for O (2%; 8 molecules; 0.05 eV in the final-state part alone). In tests on a few insulators and semiconductors, a line moved by 0.03 eV on average and 0.16 at most with the holes twice as far apart, at the same coverage (21 holes, in PBEsol); by 0.03 eV on average and 0.10 at most with a thicker slab (9 holes, in PBEsol); by 0.01 eV on average and 0.08 at most with a finer k-mesh (15 holes, in PBEsol); by 0.03 eV on average and 0.13 at most with a cutoff of 600 eV and exact projectors (9 holes, in r²SCAN). Between our thin slabs of one compound, the distance of the substrate's own lines from each other varies by up to about 0.4 eV (0.7 in SrTiO₃). No shift of a surface species from a free molecule was checked against measurements, and such a one also has the error of the face's vacuum level. The lines are for this coverage, and include the field of the species in the other cells. In three PBEsol tests outside metals, a quarter of the coverage moved a line by 0.14 to 0.37 eV, or 14 to 27% of the species' change to the vacuum level. A line also depends on its structure: bonds 0.02 Å shorter moved one molecule's Hf 4f by 0.22 eV.", "substrate": {"about": "Its own lines are of a hole on one atom near the clean slab's middle, which is only 5 Å under its outermost atoms, moved by their initial-state shifts to the mean of that element's atoms there.", "binding_energy_eV": {"Si 2p3/2": {"r²SCAN": 108.81, "HSE06": 108.85, "PBEsol": 108.57}, "O 1s": {"r²SCAN": 538.17, "HSE06": 538.16, "PBEsol": 538.18}}, "standard_deviation_of_those_atoms'_levels_in_r²SCAN_eV": {"Si": 0.18, "O": 0.16}, "electronic_permittivity_in_the_slab's_middle_in_r²SCAN": 2.3, "change_of_the_vacuum_level_from_the_clean_face's_in_r²SCAN_eV": -1.3}, "lines": [{"line": "Si 2p3/2", "atom": "Si1", "which_is": "Si in SiH(NMe2)3, bonded to H and 3 N", "atoms_like_it_with_itself": 1, "bond_lengths_ang": {"H": [1.46], "N": [1.69, 1.7, 1.86]}, "height_over_the_clean_face's_outermost_heavy_atom_ang": 0.6, "binding_energy_eV": {"r²SCAN": 107.52, "HSE06": 107.6, "PBEsol": 107.37}, "shifts": [{"from": "the substrate's own line", "eV": {"r²SCAN": -1.29, "HSE06": -1.25, "PBEsol": -1.2}, "initial-state_part_in_r²SCAN_eV": -0.8, "final-state_part_in_r²SCAN_eV": -0.49}, {"from": "free SiH(NMe2)3's Si bonded to H and 3 N", "eV": {"r²SCAN": 1.36, "HSE06": 1.39, "PBEsol": 1.28}, "initial-state_part_in_r²SCAN_eV": 2.11, "final-state_part_in_r²SCAN_eV": -0.75}], "in_r²SCAN": {"bader_charge_without_and_with_the_hole_e": [2.95, 2.65], "species'_gain_of_bader_electrons_with_the_hole": 0.1, "correction_for_the_hole's_images_already_included_eV": 2.41}}, {"line": "N 1s", "atom": "N2", "which_is": "N in SiH(NMe2)3, bonded to 2 C and Si, and to Si of the surface", "atoms_like_it_with_itself": 1, "bond_lengths_ang": {"C": [1.49, 1.51], "Si": [1.86], "surface Si": [1.95]}, "height_over_the_clean_face's_outermost_heavy_atom_ang": 0.4, "binding_energy_eV": {"r²SCAN": 406.21, "HSE06": 406.3, "PBEsol": 406.27}, "shifts": [{"from": "free SiH(NMe2)3's N bonded to 2 C and Si", "eV": {"r²SCAN": 2.46, "HSE06": 2.51, "PBEsol": 2.36}, "initial-state_part_in_r²SCAN_eV": 3.47, "final-state_part_in_r²SCAN_eV": -1.01}], "in_r²SCAN": {"bader_charge_without_and_with_the_hole_e": [-1.57, -1.36], "species'_gain_of_bader_electrons_with_the_hole": 0.15, "correction_for_the_hole's_images_already_included_eV": 2.39}}, {"line": "C 1s", "atom": "C3", "which_is": "C in SiH(NMe2)3, bonded to 3 H and N", "atoms_like_it_with_itself": 6, "bond_lengths_ang": {"H": [1.09, 1.1, 1.1], "N": [1.45]}, "height_over_the_clean_face's_outermost_heavy_atom_ang": 2.7, "binding_energy_eV": {"r²SCAN": 292.03, "HSE06": 292.08, "PBEsol": 291.96}, "shifts": [{"from": "free SiH(NMe2)3's C bonded to 3 H and N", "eV": {"r²SCAN": 0.9, "HSE06": 0.94, "PBEsol": 0.85}, "initial-state_part_in_r²SCAN_eV": 1.46, "final-state_part_in_r²SCAN_eV": -0.56}], "in_r²SCAN": {"bader_charge_without_and_with_the_hole_e": [0.37, -0.73], "species'_gain_of_bader_electrons_with_the_hole": 0.07, "range_of_the_like_atoms'_initial-state_shifts_from_this_one_eV": [-0.16, 0.43], "correction_for_the_hole's_images_already_included_eV": 2.59}}, {"line": "N 1s", "atom": "N4", "which_is": "N in SiH(NMe2)3, bonded to 2 C and Si", "atoms_like_it_with_itself": 2, "bond_lengths_ang": {"C": [1.44, 1.46], "Si": [1.69]}, "height_over_the_clean_face's_outermost_heavy_atom_ang": 0.1, "binding_energy_eV": {"r²SCAN": 404.73, "HSE06": 404.78, "PBEsol": 404.81}, "shifts": [{"from": "free SiH(NMe2)3's N bonded to 2 C and Si", "eV": {"r²SCAN": 0.99, "HSE06": 1.0, "PBEsol": 0.91}, "initial-state_part_in_r²SCAN_eV": 1.72, "final-state_part_in_r²SCAN_eV": -0.73}], "in_r²SCAN": {"bader_charge_without_and_with_the_hole_e": [-1.58, -1.33], "species'_gain_of_bader_electrons_with_the_hole": 0.08, "correction_for_the_hole's_images_already_included_eV": 2.37}}, {"line": "Si 2p3/2", "atom": "Si5", "which_is": "surface Si bonded to 4 O, and to N of the species", "atoms_like_it_with_itself": 1, "bond_lengths_ang": {"O": [1.7, 1.73, 1.74, 1.75], "species N": [1.95]}, "height_over_the_clean_face's_outermost_heavy_atom_ang": -1.4, "binding_energy_eV": {"r²SCAN": 109.12, "HSE06": 109.21, "PBEsol": 108.85}, "shifts": [{"from": "the substrate's own line", "eV": {"r²SCAN": 0.31, "HSE06": 0.36, "PBEsol": 0.28}, "initial-state_part_in_r²SCAN_eV": 0.75, "final-state_part_in_r²SCAN_eV": -0.44}], "in_r²SCAN": {"bader_charge_without_and_with_the_hole_e": [3.2, 3.21], "correction_for_the_hole's_images_already_included_eV": 2.25}}], "agreement_of_the_functionals": {"shifts_whose_sign_they_agree_on": 6, "shifts_whose_sign_they_disagree_on": 0, "their_mean_span": "0.10 eV, or 8% of the shifts' mean size"}, "clean_face's_top_atoms'_binding_energies_in_r²SCAN_eV": ["Si bonded to 4 O, 1.1 Å deep: 109.34"], "structure": {"about": "In Å, with z along the outward normal. The atoms with lines are numbered, and the rest of the species and the slab's nearest atoms follow.", "cell_ang": [[12.048, 0.0, 0.0], [-0.184, 12.041, 0.0], [0.0, 0.0, 24.0]], "atoms": ["Si1 0.00 0.00 0.00", "N2 -1.82 0.34 -0.21", "C3 0.43 -1.73 2.13", "N4 0.90 1.33 -0.52", "Si5 -2.44 0.75 -2.02", "H 0.22 -1.26 -0.70", "C -2.44 -0.99 0.16", "C -2.26 1.29 0.85", "H -2.04 -1.31 1.12", "H -2.21 -1.73 -0.61", "H -3.52 -0.87 0.23", "H -1.83 2.28 0.69", "H -1.95 0.91 1.82", "H -3.34 1.38 0.83", "C 0.49 2.69 -0.81", "C 2.34 1.24 -0.31", "H -0.58 2.76 -1.00", "H 1.00 3.07 -1.70", "H 0.77 3.34 0.03", "H 2.88 1.60 -1.19", "H 2.64 0.21 -0.12", "H 2.65 1.85 0.55", "C 0.66 0.64 2.62", "N 0.36 -0.37 1.63", "H 0.64 1.64 2.17", "H 1.66 0.48 3.04", "H -0.05 0.63 3.45", "H -0.32 -1.91 2.91", "H 0.28 -2.44 1.32", "H 1.42 -1.92 2.57", "O -1.49 1.74 -3.03", "O -3.98 -0.03 -2.00", "O -3.15 2.25 -1.48", "O -1.48 -0.61 -2.55", "H -0.09 -7.12 -0.29", "O 0.38 -6.30 -0.45", "O 0.68 -2.24 -3.11", "O 0.38 -3.85 -1.16", "O 3.20 -0.10 -3.22", "Si 1.56 -3.15 -2.11", "O 2.82 -2.17 -1.60", "O -3.81 1.28 -4.53", "O 1.94 4.91 -3.77", "O 2.30 2.23 -4.21", "Si -0.33 -1.05 -3.61", "O -0.05 3.38 -4.56", "O 5.21 -0.57 -1.58", "Si 3.98 -1.29 -2.44", "Si -4.48 3.05 -1.86", "Si 1.54 3.60 -4.69", "Si -1.40 2.49 -4.43", "Si -5.58 0.36 -2.18", "Si 2.21 0.59 -4.31", "O -3.63 -1.35 -4.39"]}, "run_times": ["the ground state of a slab in VASP, in PBEsol and then r²SCAN and then HSE06, with its answer to a field (124 atoms): 1,000 s on 16 vCPUs (AMD EPYC).", "a core hole of a slab in VASP, in PBEsol and then r²SCAN and then HSE06, 5 runs (124 atoms): 482 to 848 s each on 16 vCPUs (AMD EPYC, Intel Xeon)."]}